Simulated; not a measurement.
{"formula": "Zn2SnSiAs4", "space_group": "I-4", "property": "core-level binding energy in X-ray photoemission", "of": {"line": "Si 2p3/2"}, "method": {"name": "HSE06 without the valence electrons' spin–orbit coupling, with a core electron taken out of one atom in a supercell of 64 atoms, and the valence electrons relaxed (ΔSCF)", "program": "dft", "known_error": "In our tests without moments, this calculation in HSE06 missed 25 measured lines of B to Ti by 0.45 eV on average, mostly on the low side."}, "notes": ["The hole leaves the supercell charged. The DFT code adds 0.15 eV for its periodic images, with the electrons' permittivity of 12.1 to 12.2 that it gives in r²SCAN.", "Counted from the valence band's top, an energy tells as much of that top as of the atom's charge, and a spectrum that is counted from the Fermi level would lie higher.", "The energies are the calculation's own, with no measured line to set their scale. In the supercell, the DFT code's search for a lower state of the electrons was off. Satellites, vibrations and surfaces are left out."], "values": {"binding_energy_from_the_valence_band_top_eV": 99.93, "counted_from": "the valence band's top"}, "structure": {"cell": {"a": 5.733, "c": 11.356}, "sites": [["Zn", "2a", 0, 0, 0], ["Zn", "2c", 0, 0.5, 0.25], ["Sn", "2b", 0, 0, 0.5], ["Si", "2d", 0, 0.5, 0.75], ["As", "8g", 0.2297, 0.2454, 0.8672]], "relaxed_in": "r²SCAN", "starting_structure": "a calculated one from the Open Quantum Materials Database"}, "ground_state": {"method": "r²SCAN", "program": "dft", "energy_above_hull_meV_per_atom": 7, "magnetic_order": "none"}, "notes_on_the_results": {"notes": ["The same calculation in plain r²SCAN gives 101.79 eV. Part of that difference is the core's own, and alike in all of the element's crystals.", "The remaining notes are on the crystal's structure and ground state.", "At its size, the gap in r²SCAN is typically 20 to 40% too narrow, by our tests, and can be under half the real one."]}, "run_times": {"this_property": ["HSE06 single point (8 atoms, 72 k-points): 42 s on 16 vCPUs (AMD EPYC).", "r²SCAN DFPT permittivity and Born charges with their ground state (8 atoms, 200 k-points, further k-points of its own for the field's response): 54 s on 16 vCPUs (AMD EPYC).", "pydefect, image-charge correction: 1 s on 4 vCPUs (Intel Xeon).", "HSE06 ΔSCF core-level binding energy from a ground state and a spin-polarised core-hole run (64 atoms, 9 k-points): 31 min on 32 vCPUs (Intel Xeon).", "r²SCAN single point (8 atoms, 72 k-points): 11 s on 4 vCPUs (AMD EPYC).", "r²SCAN ΔSCF core-level binding energy from a ground state and a spin-polarised core-hole run (64 atoms, 9 k-points): 2.3 min on 16 vCPUs (AMD EPYC).", "Together these used 17 vCPU-hours."]}}